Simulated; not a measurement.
{"formula": "TeO2", "space_group": "P4_12_12", "property": "a dopant's or impurity's charge states, levels and formation energy", "of": {"defect": "interstitial Co"}, "series": ["Guests between the atoms in TeO2 (P4_12_12)", "Co between the atoms in different crystals"], "results": {"r²SCAN": {"method": {"name": "r²SCAN supercell at one k-point, searched from several starting structures in PBEsol, corrected for its size, and set against HSE06's band edges", "program": "VASP 6.6.1 for the supercells and the alignment of the band edges, and our DFT code for the host's permittivities, gap in HSE06 and competing phases, with our own scripts for the search, the relaxations and the size correction", "known_error": "As it's run here, against 10 measured levels of interstitials (all in Si or Ge), this method was 0.08 eV off on average, or 7% of the gap (18% at worst), where guessing mid-gap is 27% off. Any that it didn't find in the gap (2) count as at its edge. That passed our mark. The tests of the method as it's run here weren't blind: the calculation, and our rules for which values count, were refined after results on those cases had been seen, though nothing was fitted to them. Formation energies were checked only for 8 interstitial 3d metals in Si, and were 0.43 eV (16%) from measured ones on average, and mostly too low.", "formation_energies": "They are VASP's, and aren't shifted to our DFT code's, since no repeat in that code gave one. Only one of the host's elements is set by our DFT code's formation energy of the host. VASP's PAW files here are lighter, and on 247 binary compounds such files' formation energies differed from our DFT code's by 2% on average, but by up to 0.6 eV an ion in oxides."}, "values": {"stable_charges": null, "transition_levels": null, "formation_energy_with_fermi_level_at_valence_band_top_eV": null, "formation_energy_with_fermi_level_in_mid_gap_eV": null}}, "HSE06": {"method": {"name": "HSE06 supercell at one k-point, with the atoms relaxed from where r²SCAN left them after a search in PBEsol, and corrected for its size", "program": "Our DFT code, after the semilocal runs in VASP 6.6.1, with our own scripts for the search, the relaxations and the size correction", "known_error": "As it's run here, against 9 measured levels of interstitials (all in Si or Ge), this method was 0.13 eV off on average, or 12% of the gap (28% at worst), where guessing mid-gap is 26% off. Any that it didn't find in the gap (2) count as at its edge. That missed our pass mark, since it lacked over a fifth of the levels. It gave no value for 1 more. The tests of the method as it's run here weren't blind: the calculation, and our rules for which values count, were refined after results on those cases had been seen, though nothing was fitted to them."}, "values": {"stable_charges": null, "transition_levels": null}}, "DD-RSH-CAM": {"method": {"name": "DD-RSH-CAM supercell at one k-point, with the atoms relaxed from where r²SCAN left them after a search in PBEsol, and corrected for its size", "program": "Our DFT code, after the semilocal runs in VASP 6.6.1, with our own scripts for the search, the relaxations and the size correction", "known_error": "As it's run here, against 9 measured levels of interstitials (all in Si or Ge), this method was 0.23 eV off on average, or 20% of the gap (54% at worst), and mostly too high, where guessing mid-gap is 26% off. Any that it didn't find in the gap (2) count as at its edge. That missed our pass mark, since it lacked over a fifth of the levels. It gave no value for 1 more. The tests of the method as it's run here weren't blind: the calculation, and our rules for which values count, were refined after results on those cases had been seen, though nothing was fitted to them."}, "values": {"stable_charges": null, "transition_levels": null}}}, "agreement": "No functional gave this defect settled charges or levels, so there are none to compare.", "explaining_quantities": {"about": "These are for the first supercell, and the charges that came out stable, except those whose energy is only an estimate. Each functional relaxes from the last one's structure, and stops once it's predicted to gain under 8 meV more (16 in r²SCAN, after its first step), so distances may be a few hundredths of an Å off its own minimum, or still the last one's. One k-point can split bonds that should be equal, by as much as 6% for a soft centre in a narrow gap, and so a splitting of that size doesn't show a real distortion. A guest's move off its site may be false too. Orbitals are Kohn–Sham ones at the supercell's one k-point, which misses the band edges, and count from that functional's own valence-band top with no correction for the cell's charge, so they aren't transition levels. The nearest atoms needn't all be bonded.", "host_band_edges_on_r²SCAN's_structure_with_the_mean_potentials_aligned": {"r²SCAN": {"valence_band_top_eV": 0.0, "conduction_band_bottom_eV": 3.41}, "HSE06": {"valence_band_top_eV": -0.56, "conduction_band_bottom_eV": 3.61}}, "r²SCAN": {"moments_and_shares": "within VASP's atomic spheres", "by_charge": {"+4": {"is_settled": false, "nearest_atoms_Å": {"O": [1.75, 1.78, 1.85, 1.9, 2.12]}, "largest_move_of_a_host_atom_Å": 0.59, "the_cell's_moment_μB": 1, "moment_on_the_guest_μB": 0.75, "highest_filled_orbital": {"eV": -0.07, "percent_on_the_guest": 2}, "lowest_empty_orbital": {"eV": 0.72, "percent_on_the_guest": 66}}, "+3": {"is_settled": false, "nearest_atoms_Å": {"O": [1.86, 1.94, 1.94, 2.1, 2.16]}, "largest_move_of_a_host_atom_Å": 0.42, "the_cell's_moment_μB": 4, "moment_on_the_guest_μB": 2.91, "highest_filled_orbital": {"eV": -0.11, "percent_on_the_guest": 9}, "lowest_empty_orbital": {"eV": 0.56, "percent_on_the_guest": 77}}, "+2": {"is_settled": false, "nearest_atoms_Å": {"O": [1.96, 2.02, 2.07, 2.11, 2.27]}, "largest_move_of_a_host_atom_Å": 0.32, "the_cell's_moment_μB": 3, "moment_on_the_guest_μB": 2.58, "highest_filled_orbital": {"eV": 0.55, "percent_on_the_guest": 83}, "lowest_empty_orbital": {"eV": 2.54, "percent_on_the_guest": 82}}, "0": {"is_settled": false, "nearest_atoms_Å": {"O": [1.92, 1.93, 2.04, 2.29]}, "largest_move_of_a_host_atom_Å": 1.3, "the_cell's_moment_μB": 3, "moment_on_the_guest_μB": 2.5, "highest_filled_orbital": {"eV": 1.48, "percent_on_the_guest": 19}, "lowest_empty_orbital": {"eV": 2.66, "percent_on_the_guest": 89}}, "-2": {"is_settled": false, "nearest_atoms_Å": {"O": [1.98, 2.03, 2.23], "Te": [2.43, 2.45]}, "largest_move_of_a_host_atom_Å": 1.13, "the_cell's_moment_μB": 1, "moment_on_the_guest_μB": 1.27, "highest_filled_orbital": {"eV": 1.51, "percent_on_the_guest": 78}, "lowest_empty_orbital": {"eV": 2.88, "percent_on_the_guest": 36}}, "-3": {"is_settled": false, "nearest_atoms_Å": {"O": [1.9, 1.92, 1.97, 2.19], "Te": [2.32]}, "largest_move_of_a_host_atom_Å": 1.06, "the_cell's_moment_μB": 0, "highest_filled_orbital": {"eV": 1.71, "percent_on_the_guest": 50}, "lowest_empty_orbital": {"eV": 3.11, "percent_on_the_guest": 35}}}}}, "structure": {"host": {"relaxed_in": "r²SCAN", "relaxed_by": "our DFT code", "cell": {"a": 4.844, "c": 7.703}, "sites": [["Te", "4a", 0.0299, 0.0299, 0], ["O", "8b", 0.1388, 0.2619, 0.1841]], "starting_structure": "a measured one from the Crystallography Open Database"}, "defect_in_r²SCAN": {"supercell_vectors_Å": [[-9.689, 0.0, 0.0], [0.0, -9.689, 0.0], [-4.844, -4.844, 7.703]], "the_16_nearest_atoms_from_the_guest_by_charge_Å": {"+4, not settled": [["O", -1.42, 0.73, 0.72], ["O", -0.72, -1.62, 0.09], ["O", -0.95, 0.12, -1.58], ["O", 1.06, 1.36, -0.8], ["O", 0.96, -0.69, 1.76], ["Te", -2.69, -0.21, -0.79], ["Te", 2.89, -0.23, -0.42], ["Te", -0.03, 2.58, 1.67], ["Te", -0.15, -2.72, 1.62], ["Te", 0.14, 2.2, -2.32], ["O", 3.26, 0.93, 1.0], ["O", -0.61, 3.52, 0.15], ["O", 1.72, -1.44, -2.8], ["Te", 0.18, -2.87, -2.32], ["O", 1.38, -3.36, -0.95], ["O", -1.23, -2.06, 3.02]], "+3, not settled": [["O", -0.74, -1.7, -0.02], ["O", 1.05, 1.29, -0.99], ["O", -1.65, 0.74, 0.71], ["O", -1.13, 0.2, -1.76], ["O", 0.96, -0.84, 1.75], ["Te", -2.69, -0.14, -0.72], ["Te", 2.83, -0.33, -0.54], ["Te", -0.15, 2.48, 1.56], ["Te", -0.25, -2.81, 1.48], ["Te", 0.05, 2.08, -2.45], ["O", 3.19, 0.85, 0.87], ["O", -0.71, 3.43, 0.04], ["O", 1.63, -1.49, -2.9], ["Te", 0.1, -2.92, -2.42], ["O", 1.3, -3.43, -1.06], ["O", -1.32, -2.15, 2.87]], "+2, not settled": [["O", -0.94, -1.71, -0.13], ["O", 1.06, 1.27, -1.16], ["O", -1.8, 0.73, 0.71], ["O", 0.87, -0.92, 1.68], ["O", -1.26, 0.24, -1.87], ["Te", 2.69, -0.34, -0.69], ["Te", -2.72, -0.15, -0.73], ["Te", -0.28, 2.43, 1.4], ["Te", -0.41, -2.83, 1.32], ["Te", -0.05, 2.01, -2.54], ["O", 3.09, 0.82, 0.73], ["O", -0.84, 3.38, -0.11], ["O", 1.54, -1.52, -3.03], ["Te", 2.07, -0.41, 3.08], ["O", 0.51, 0.95, 3.61], ["O", -1.48, -2.2, 2.74]], "0, not settled": [["O", 0.4, 1.4, 1.25], ["O", -1.36, 0.97, -0.97], ["O", 0.06, -1.29, -1.58], ["O", 1.86, -1.31, 0.19], ["Te", -1.5, -1.45, 1.39], ["Te", 1.6, 2.25, -1.06], ["O", -2.92, -1.29, -0.04], ["Te", 1.55, -2.72, -1.07], ["Te", -0.96, -0.72, -3.1], ["O", -2.27, -0.01, 2.45], ["O", 3.24, 1.01, -0.49], ["O", 0.65, 0.52, -3.41], ["O", 2.68, 0.26, 2.31], ["Te", 1.36, 1.86, 2.77], ["Te", -2.98, 1.93, -1.06], ["Te", 3.72, -0.24, 0.82]], "-2, not settled": [["O", 0.51, -1.84, 0.52], ["O", -1.06, -1.08, -1.36], ["O", -1.07, 0.99, 1.68], ["Te", 2.21, 0.02, 1.0], ["Te", 0.62, 2.22, -0.83], ["O", 2.47, 1.17, -0.65], ["Te", -2.58, -0.41, 1.05], ["O", -3.01, 0.84, -0.27], ["Te", 0.14, -3.02, -0.9], ["O", 1.43, 0.42, 2.82], ["O", 0.76, 3.02, 0.94], ["O", -0.59, 0.7, -3.32], ["O", 1.3, -2.35, -2.22], ["Te", -0.02, 1.78, 3.09], ["Te", -2.18, -0.51, -2.78], ["O", -1.22, -1.45, 3.24]], "-3, not settled": [["O", 0.39, -0.36, -1.82], ["O", -0.46, 0.69, 1.73], ["O", 0.51, -1.81, 0.59], ["O", 1.91, 1.05, -0.2], ["Te", -2.22, -0.64, -0.19], ["Te", 0.72, 1.52, -1.68], ["Te", 0.87, 1.96, 2.16], ["O", -2.95, 1.27, -0.27], ["O", 0.28, 3.21, 0.81], ["Te", 3.44, -0.38, 0.27], ["O", 2.21, -1.25, 2.58], ["Te", 0.87, -2.87, 2.07], ["Te", 1.17, -3.01, -1.74], ["O", 2.69, -1.71, -2.33], ["Te", -1.53, -0.72, -3.76], ["O", -0.28, -2.27, 3.44]]}}}, "notes": {"on all the methods": ["Charges from +5 to −4 were calculated, in a supercell of 48 atoms whose images lie 9.7 Å apart. There, at one mean-value k-point, away from Γ, VASP relaxed 74 defect structures with PBEsol, and then, with r²SCAN, the best at each charge that the defect held. A relaxation stops, often at its first step in the second functional, once it is predicted to gain under 4 meV more in the first or 8 meV in the second (16 after its first step), and that gain is counted. One that runs out of steps may have up to 50 meV left. The size correction (after Kumagai and Oba) uses a static permittivity of 19 to 24 by axis.", "Only its likeliest places were calculated, so a lower one may have been missed.", "A guest that takes a host atom's site, and leaves that atom between the others, can count as this defect too, but the search often misses such forms. The values aren't compared with those of the two as separate defects, which may cost less.", "Every value leaves out spin–orbit coupling, which in r²SCAN narrows the host's gap by 0.09 eV (3%).", "The host was relaxed with its symmetry kept. On a coarser k-mesh that both codes took, VASP's gap with the supercell's PAW files differs from our DFT code's in HSE06 by +0.014 eV (+0.3%), and in DD-RSH-CAM by −0.061 eV (−1.2%). The conduction-band bottom is set by our DFT code's gap, so depths below it from VASP's cells would change by as much against VASP's own.", "DD-RSH-CAM's share of exact exchange comes from the electronic permittivity in r²SCAN, and wasn't made self-consistent. Fitted to the screening in the random-phase approximation on r²SCAN's bands, its inverse range is 1.34 Å⁻¹.", "The search can miss a lower structure. In the quickest 59 settled defects of a random sample, twelve further random starting structures at each charge that they held lowered the least energy at some Fermi level by over 0.1 eV in 8, in r²SCAN's first supercell, and by up to 1.3 eV (26% of that gap). This record's search had no such random structures.", "To scale any error here, 0.1 eV is 2.4% of this crystal's gap in HSE06. The tests and other runs of ours that the methods' notes cite mostly used earlier builds of the programs."], "on r²SCAN": ["The band edges are HSE06's, by our DFT code, 4.2 eV apart, with the top placed by VASP. Aligned by the mean electrostatic potential, HSE06's valence-band top lies 0.56 eV below r²SCAN's, and its conduction-band bottom 0.20 eV above r²SCAN's, whose gap is 3.41 eV with the supercell's settings. Unless it is said below, a deep level stays put while those edges move, so its depth changes by that edge's shift.", "The defect's levels aren't settled, since at a charge of −3 a rearrangement reached the far half of the cell. Started from the same rearrangement, the perfect supercell gains nothing that matters in PBEsol, so the rearrangement is the defect's own, and reaches too far for this cell.", "The study goes on without counting those runs of the defect, so none of the numbers below is settled. As the Fermi level rises through the gap, the defect's charge goes from +4 to +3, then +2, then 0, then −2, then −3. (+4/+3) lies 0.40 eV above the valence-band top and 3.76 eV below the conduction-band bottom. (+3/+2) lies 0.64 eV above the valence-band top and 3.52 eV below the conduction-band bottom. (+2/0) lies 2.57 eV above the valence-band top and 1.60 eV below the conduction-band bottom. It takes more than one electron at once (negative U), and there the charge +1 lies 0.25 eV higher. (0/−2) lies 3.49 eV above the valence-band top and 0.68 eV below the conduction-band bottom. It takes more than one electron at once (negative U), and there the charge −1 lies 0.37 eV higher. (−2/−3) lies 3.52 eV above the valence-band top and 0.65 eV below the conduction-band bottom.", "At a charge of +3, with four unpaired electrons and 76% of the atoms' spin on one Co, it has 5 O at 1.86 to 2.16 Å. At a charge of +2, with three unpaired electrons and 88% of the atoms' spin on one Co, it has 5 O at 1.96 to 2.27 Å. At a charge of +4, with one unpaired electron and 68% of the atoms' spin on one Co, it has 5 O at 1.75 to 2.12 Å. At a charge of 0, with three unpaired electrons and 87% of the atoms' spin on one Co, it has 4 O at 1.92 to 2.29 Å, and one Te atom has moved 1.3 Å away from it. At a charge of −2, with one unpaired electron and 81% of the atoms' spin on one Co, it has 3 O at 1.98 to 2.23 Å, and 2 O atoms have moved 0.9 to 1.1 Å off their sites.", "Formation energy, not settled: 1.98 eV with the Fermi level in mid-gap (−3.23 eV at the valence-band top and 0.94 eV at the conduction-band bottom), under the conditions of growth that favour the defect most, with a chemical potential, counted from the element at 0 K, of −1.13 eV for Co, in equilibrium with elemental Te and solid Co₃O₄ from the Materials Project. Where the energy is below zero, the defect would form until it had moved the Fermi level.", "At a charge of 0 the defect can capture a hole from the valence-band top, which frees 2.32 eV. Its luminescence isn't settled, since its levels aren't, so these numbers are only for information. The atoms then move, by 14.8 amu^½ Å in mass-weighted distance, and give 0.74 eV to phonons, so the emission peaks at 1.58 eV. Of that relaxation, 0.28 eV is the correction for the cell's size, mostly for the ions' polarisation beyond it. The motion and its forces are only those within the cell. By the forces that set off that motion, the phonons' mean energy is 43 meV, and so the Huang–Rhys factor is 17. That makes the band 0.42 eV wide at half its height in the cold, and 0.51 eV at 300 K. The two states' parabolas cross 0.84 eV up, which is the classical barrier to capture without light. Any error in HSE06's gap passes into these energies. This capture is at the level (+1/0), 2.32 eV above the valence-band top and 1.85 eV below the conduction-band bottom. That isn't among the levels above, since the state at a charge of +1 misses being stable by 0.25 eV where it comes nearest. In that state, with two unpaired electrons and 93% of the atoms' spin on one Co, it has 4 O at 1.98 to 2.37 Å.", "At a charge of −2, −3 and −4 at least one starting structure didn't settle, or moved atoms too far out for this cell, and is left out. Where Co has a partly filled d or f shell, its levels are less sure, since r²SCAN misplaces such a shell. The spin isn't settled, since with no unpaired electrons the charge of +3 lies only about 0.03 eV higher than with four. At a charge of +5 a state with two unpaired electrons lay lowest in PBEsol, but had some of its charge in a band. So the one that was kept, with no unpaired electrons, may be an excited state, and that charge more stable than it seems. The search stops at a charge of −4, though the defect may have room for more electrons. So a level may be missing, and the formation energy too high where the Fermi level is high. Runs beyond it were made, but some didn't settle or moved atoms too far out for this cell.", "These further numbers aren't settled. Another state at a charge of −3 isn't counted, since a rearrangement reached the far half of the cell. If it is counted, then by r²SCAN's own states, at +5, +4, +3, +2, +1, 0, −1, −2, −3 and −4, the uncounted state at a charge of −3 misses being stable by 0.01 eV.", "The chemical potentials rest on energies at 0 K in r²SCAN, by our DFT code, of the elements, the host and any competing phases, each relaxed within its symmetry and searched for lower magnetic states in small cells. Those phases were picked from lists of known and predicted crystals by earlier calculations and learned potentials' estimates, so one may have been missed. Unmeasured cells that seem to be only the host with a little of the guest weren't counted.", "Only the nearest neighbours are listed, so longer bonds may be left out."], "on HSE06": ["The defect's levels aren't settled, since at a charge of −3 a rearrangement reached the far half of the cell. Started from the same rearrangement, the perfect supercell gains nothing that matters in PBEsol, so the rearrangement is the defect's own, and reaches too far for this cell. The study goes on without counting those runs of the defect, so none of the numbers below is settled.", "Our DFT code then relaxed the perfect cell and 18 of the defect's structures in HSE06, on the same lattice. The perfect cell's atoms moved by up to 0.02 Å, which gained 0.09 eV, and the defect's structures were given the same moves beforehand. The valence-band top and the gap of 4.20 eV are HSE06's by our DFT code for the crystal's own cell, whose atoms were relaxed likewise, but on a k-mesh and with its symmetry kept. That widened the gap by 0.03 eV.", "At each structure's end our DFT code searched for a lower electronic state, with the net spin free. The atoms were held in that search, so it can miss a state that is lower only once they have moved. At a charge of +5 the state that counts is that search's, with opposed moments and no net spin, and lies 0.67 eV below the state with no net spin from which the search began, which is part of its gain on relaxing.", "Its levels in HSE06 aren't settled, since not every run finished soundly.", "Counting from the valence-band top, the study from r²SCAN's energies, in HSE06's gap of 4.17 eV on r²SCAN's structure, has (+4/+3) at 0.40 eV; (+3/+2) at 0.64 eV; (+2/0) at 2.57 eV; (0/−2) at 3.49 eV; (−2/−3) at 3.52 eV.", "These further numbers aren't settled. A state at a charge of −4 isn't counted, since in the hybrid even the atoms far from the defect moved a long way. A state at a charge of −3 isn't counted, since a rearrangement reached the far half of the cell before the hybrid's own relaxation. A state at a charge of −3 isn't counted, since our DFT code's search led to an electronic state 0.52 eV lower, for which there is no sound result. If they are counted, then by HSE06's own states, at +5, +4, +3, +2, +1, 0, −1, −2, −3 and −4, (+4/+2) lies 0.18 eV above the valence-band top, (+2/0) lies 1.67 eV below the conduction-band bottom, (0/−4) lies 0.73 eV below the conduction-band bottom, the uncounted state at a charge of −3 misses being stable by 0.91 eV and the uncounted state at a charge of −3 misses being stable by 0.74 eV."], "on DD-RSH-CAM": ["The defect's levels aren't settled, since at a charge of −3 a rearrangement reached the far half of the cell. Started from the same rearrangement, the perfect supercell gains nothing that matters in PBEsol, so the rearrangement is the defect's own, and reaches too far for this cell. The study goes on without counting those runs of the defect, so none of the numbers below is settled.", "Our DFT code then relaxed the perfect cell and 18 of the defect's structures in DD-RSH-CAM, on the same lattice. The perfect cell's atoms moved by up to 0.05 Å, which gained 0.74 eV, and the defect's structures were given the same moves beforehand. The valence-band top and the gap of 4.97 eV are DD-RSH-CAM's by our DFT code for the crystal's own cell, whose atoms were relaxed likewise, but on a k-mesh and with its symmetry kept. That widened the gap by 0.08 eV. DD-RSH-CAM's share of exact exchange falls from 100% at short range to 20% at long range, which is the inverse of the crystal's electronic permittivity, and is half way between at 0.4 Å.", "At each structure's end our DFT code searched for a lower electronic state, with the net spin free. The atoms were held in that search, so it can miss a state that is lower only once they have moved. At a charge of +5 the state that counts is that search's, with six unpaired electrons, and lies 1.00 eV below the state with two unpaired electrons from which the search began, which is part of its gain on relaxing. At a charge of +1 the state that counts is that search's, with two unpaired electrons, and lies 2.12 eV below the state with no net spin from which the search began, which is part of its gain on relaxing. At a charge of −2 the state that counts is that search's, with three unpaired electrons, and lies 1.42 eV below the state with one unpaired electron from which the search began, which is part of its gain on relaxing.", "Its levels in DD-RSH-CAM aren't settled, since not every run finished soundly.", "Counting from the valence-band top, the study from r²SCAN's energies, in HSE06's gap of 4.2 eV, has (+4/+3) at 0.40 eV; (+3/+2) at 0.64 eV; (+2/0) at 2.57 eV; (0/−2) at 3.49 eV; (−2/−3) at 3.52 eV. That puts (+4/+3) 3.76 eV, (+3/+2) 3.52 eV, (+2/0) 1.60 eV, (0/−2) 0.68 eV and (−2/−3) 0.65 eV below HSE06's conduction-band bottom.", "These further numbers aren't settled. A state at a charge of −4 isn't counted, since our DFT code's search led to an electronic state 2.00 eV lower, for which there is no sound result. A state at a charge of −3 isn't counted, since a rearrangement reached the far half of the cell before the hybrid's own relaxation. Another state at a charge of +5 isn't counted, since our DFT code's search led to an electronic state 1.39 eV lower, for which there is no sound result. A state at a charge of −3 isn't counted, since our DFT code's search led to an electronic state 2.75 eV lower, for which there is no sound result. If they are counted, then by DD-RSH-CAM's own states, at +5, +4, +3, +2, +1, 0, −1, −2, −3 and −4, (+5/+4) lies 0.24 eV above the valence-band top, (+4/+2) lies 0.46 eV above the valence-band top, (+2/0) lies 1.95 eV below the conduction-band bottom, (0/−2) lies 0.77 eV below the conduction-band bottom, (−2/−4) lies 0.46 eV below the conduction-band bottom, the uncounted state at a charge of −3 misses being stable by 1.43 eV, the uncounted state at a charge of +5 misses being stable by 2.27 eV and the uncounted state at a charge of −3 misses being stable by 1.25 eV."]}, "run_times": ["HSE06 single point, with a search for lower states, in our DFT code (48 atoms): 386 s on 8 vCPUs (Intel Xeon).", "HSE06 relaxation, with a search for lower states, in our DFT code, 19 runs (48 to 49 atoms): 145 to 6,587 s each on 8 vCPUs (AMD EPYC, Intel Xeon).", "HSE06 band edges of the host in our DFT code (12 atoms): 13 s on 16 vCPUs (AMD EPYC).", "HSE06 relaxation of the host's own cell in our DFT code (12 atoms): 64 s on 8 vCPUs (Intel Xeon).", "HSE06 band edges of the host in our DFT code (12 atoms): 73 s on 8 vCPUs (Intel Xeon).", "DD-RSH-CAM single point, with a search for lower states, in our DFT code (48 atoms): 576 s on 8 vCPUs (Intel Xeon).", "DD-RSH-CAM relaxation, with a search for lower states, in our DFT code, 19 runs (48 to 49 atoms): 306 to 29,938 s each on 8 vCPUs (AMD EPYC, Intel Xeon).", "DD-RSH-CAM band edges of the host in our DFT code (12 atoms): 32 s on 16 vCPUs (AMD EPYC).", "DD-RSH-CAM relaxation of the host's own cell in our DFT code (12 atoms): 380 s on 8 vCPUs (Intel Xeon).", "DD-RSH-CAM band edges of the host in our DFT code (12 atoms): 66 s on 8 vCPUs (AMD EPYC)."]}